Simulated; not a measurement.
{"series": "dissociative adsorption, as the cover of the other sites changes (reaction: BH₃(g) → BH₂* + H*; crystal: Ge; face: (001)-2×1; at the two atoms of one dimer (bare Ge and bare Sn))", "what_changes": "the cover of the other sites", "about": "These values are gathered from the members' own records, and the series may have further members that aren't given here. A pair of members is compared in the methods that have both. The methods disagree on it if two put it in opposite orders, each by more than any stated margin, and it's otherwise too close to tell if one is within that margin. Signs are counted likewise. A percentage is null where the mean size is within the margin. Agreement between methods doesn't show that they're right.", "quantities": [{"quantity": "the barrier from the lowest earlier minimum on the surface to the saddle, in eV", "methods_and_checks": [{"for": ["H"], "about": "Plane-wave PAW DFT on slabs in the DFT code, with no zero-point terms. A learned potential proposed the structures, r²SCAN+rVV10 converged them, and any other method is a single point on those. This sort of step missed our check against measurements. Against 3 measured activation energies of hydrides' and HCl's sticking on Si(001) and Ge(001), with zero-point terms added and the lowest of our mechanisms for each, r²SCAN+rVV10 was off by 0.33 eV on average (98% of their mean size), and too low in each. On the same structures the error was 0.26 eV (77%) in HSE06-D3(BJ), 0.21 eV (62%) in rev-vdW-DF2, 0.19 eV (57%) in RPBE. An apparent activation energy of sticking is only a rough measure of the saddle's energy from the gas. RPBE has no dispersion term, so can put a state that dispersion binds, as it does a large adsorbed molecule, far too high. The methods' agreement is therefore also counted without it. A value “on a cluster” is a hybrid's on the slab, corrected to the named method on a cluster that is cut from it, and so isn't independent of that hybrid's."}, {"for": ["none"], "about": "Plane-wave PAW DFT on slabs in the DFT code, with no zero-point terms. A learned potential proposed the structures, r²SCAN+rVV10 converged them, and any other method is a single point on those. This sort of step missed our check against measurements. Against 3 measured activation energies of hydrides' and HCl's sticking on Si(001) and Ge(001), with zero-point terms added and the lowest of our mechanisms for each, r²SCAN+rVV10 was off by 0.33 eV on average (98% of their mean size), and too low in each. On the same structures the error was 0.26 eV (77%) in HSE06-D3(BJ), 0.21 eV (62%) in rev-vdW-DF2, 0.19 eV (57%) in RPBE. An apparent activation energy of sticking is only a rough measure of the saddle's energy from the gas. RPBE has no dispersion term, so can put a state that dispersion binds, as it does a large adsorbed molecule, far too high. The methods' agreement is therefore also counted without it."}], "members": [{"member": "H", "r²SCAN+rVV10": 0.21, "HSE06-D3(BJ)": 0.2, "rev-vdW-DF2": 0.3, "RPBE": 0.32, "ωB97M-V on a cluster": 0.15}, {"member": "none", "note": "Its own record lists a doubt.", "r²SCAN+rVV10": 0.5, "HSE06-D3(BJ)": 0.54, "rev-vdW-DF2": 0.47, "RPBE": 0.46}], "agreement": {"margin": 0.03, "all methods but RPBE and ωB97M-V on a cluster": {"on_each_member's_sign": {"agree": 2, "disagree": 0}, "on_each_pair's_order": {"agree": 1, "disagree": 0}}, "all methods": {"on_each_member's_sign": {"agree": 2, "disagree": 0}, "on_each_pair's_order": {"agree": 1, "disagree": 0}}, "HSE06-D3(BJ) against r²SCAN+rVV10": {"on_each_member's_sign": {"agree": 2, "disagree": 0}, "on_each_pair's_order": {"agree": 1, "disagree": 0}, "mean_difference": 0.015, "mean_absolute_difference_as_percent_of_the_mean_size": 7.0, "mean_absolute_difference_in_changes_between_members_as_percent_of_their_mean_size": 17.2}, "rev-vdW-DF2 against r²SCAN+rVV10": {"on_each_member's_sign": {"agree": 2, "disagree": 0}, "on_each_pair's_order": {"agree": 1, "disagree": 0}, "mean_difference": 0.03, "mean_absolute_difference_as_percent_of_the_mean_size": 16.9, "mean_absolute_difference_in_changes_between_members_as_percent_of_their_mean_size": 41.4}, "RPBE against r²SCAN+rVV10": {"on_each_member's_sign": {"agree": 2, "disagree": 0}, "on_each_pair's_order": {"agree": 1, "disagree": 0}, "mean_difference": 0.035, "mean_absolute_difference_as_percent_of_the_mean_size": 21.1, "mean_absolute_difference_in_changes_between_members_as_percent_of_their_mean_size": 51.7}}}, {"quantity": "the largest rise on the whole way from the reactants to the products, any desorption included, in eV", "methods_and_checks": [{"for": ["H"], "about": "Plane-wave PAW DFT on slabs in the DFT code, with no zero-point terms. A learned potential proposed the structures, r²SCAN+rVV10 converged them, and any other method is a single point on those. This sort of step missed our check against measurements. Against 3 measured activation energies of hydrides' and HCl's sticking on Si(001) and Ge(001), with zero-point terms added and the lowest of our mechanisms for each, r²SCAN+rVV10 was off by 0.33 eV on average (98% of their mean size), and too low in each. On the same structures the error was 0.26 eV (77%) in HSE06-D3(BJ), 0.21 eV (62%) in rev-vdW-DF2, 0.19 eV (57%) in RPBE. An apparent activation energy of sticking is only a rough measure of the saddle's energy from the gas. RPBE has no dispersion term, so can put a state that dispersion binds, as it does a large adsorbed molecule, far too high. The methods' agreement is therefore also counted without it. A value “on a cluster” is a hybrid's on the slab, corrected to the named method on a cluster that is cut from it, and so isn't independent of that hybrid's."}, {"for": ["none"], "about": "Plane-wave PAW DFT on slabs in the DFT code, with no zero-point terms. A learned potential proposed the structures, r²SCAN+rVV10 converged them, and any other method is a single point on those. This sort of step missed our check against measurements. Against 3 measured activation energies of hydrides' and HCl's sticking on Si(001) and Ge(001), with zero-point terms added and the lowest of our mechanisms for each, r²SCAN+rVV10 was off by 0.33 eV on average (98% of their mean size), and too low in each. On the same structures the error was 0.26 eV (77%) in HSE06-D3(BJ), 0.21 eV (62%) in rev-vdW-DF2, 0.19 eV (57%) in RPBE. An apparent activation energy of sticking is only a rough measure of the saddle's energy from the gas. RPBE has no dispersion term, so can put a state that dispersion binds, as it does a large adsorbed molecule, far too high. The methods' agreement is therefore also counted without it."}], "members": [{"member": "H", "r²SCAN+rVV10": 0.21, "HSE06-D3(BJ)": 0.2, "rev-vdW-DF2": 0.3, "RPBE": 0.32, "ωB97M-V on a cluster": 0.15}, {"member": "none", "note": "Its own record lists a doubt.", "r²SCAN+rVV10": 0.5, "HSE06-D3(BJ)": 0.54, "rev-vdW-DF2": 0.47, "RPBE": 0.46}], "agreement": {"margin": 0.03, "all methods but RPBE and ωB97M-V on a cluster": {"on_each_member's_sign": {"agree": 2, "disagree": 0}, "on_each_pair's_order": {"agree": 1, "disagree": 0}}, "all methods": {"on_each_member's_sign": {"agree": 2, "disagree": 0}, "on_each_pair's_order": {"agree": 1, "disagree": 0}}, "HSE06-D3(BJ) against r²SCAN+rVV10": {"on_each_member's_sign": {"agree": 2, "disagree": 0}, "on_each_pair's_order": {"agree": 1, "disagree": 0}, "mean_difference": 0.015, "mean_absolute_difference_as_percent_of_the_mean_size": 7.0, "mean_absolute_difference_in_changes_between_members_as_percent_of_their_mean_size": 17.2}, "rev-vdW-DF2 against r²SCAN+rVV10": {"on_each_member's_sign": {"agree": 2, "disagree": 0}, "on_each_pair's_order": {"agree": 1, "disagree": 0}, "mean_difference": 0.03, "mean_absolute_difference_as_percent_of_the_mean_size": 16.9, "mean_absolute_difference_in_changes_between_members_as_percent_of_their_mean_size": 41.4}, "RPBE against r²SCAN+rVV10": {"on_each_member's_sign": {"agree": 2, "disagree": 0}, "on_each_pair's_order": {"agree": 1, "disagree": 0}, "mean_difference": 0.035, "mean_absolute_difference_as_percent_of_the_mean_size": 21.1, "mean_absolute_difference_in_changes_between_members_as_percent_of_their_mean_size": 51.7}}}, {"quantity": "the saddle's energy from the gas, in eV", "methods_and_checks": [{"for": ["H"], "about": "Plane-wave PAW DFT on slabs in the DFT code, with no zero-point terms. A learned potential proposed the structures, r²SCAN+rVV10 converged them, and any other method is a single point on those. This sort of step missed our check against measurements. Against 3 measured activation energies of hydrides' and HCl's sticking on Si(001) and Ge(001), with zero-point terms added and the lowest of our mechanisms for each, r²SCAN+rVV10 was off by 0.33 eV on average (98% of their mean size), and too low in each. On the same structures the error was 0.26 eV (77%) in HSE06-D3(BJ), 0.21 eV (62%) in rev-vdW-DF2, 0.19 eV (57%) in RPBE. An apparent activation energy of sticking is only a rough measure of the saddle's energy from the gas. RPBE has no dispersion term, so can put a state that dispersion binds, as it does a large adsorbed molecule, far too high. The methods' agreement is therefore also counted without it. A value “on a cluster” is a hybrid's on the slab, corrected to the named method on a cluster that is cut from it, and so isn't independent of that hybrid's."}, {"for": ["none"], "about": "Plane-wave PAW DFT on slabs in the DFT code, with no zero-point terms. A learned potential proposed the structures, r²SCAN+rVV10 converged them, and any other method is a single point on those. This sort of step missed our check against measurements. Against 3 measured activation energies of hydrides' and HCl's sticking on Si(001) and Ge(001), with zero-point terms added and the lowest of our mechanisms for each, r²SCAN+rVV10 was off by 0.33 eV on average (98% of their mean size), and too low in each. On the same structures the error was 0.26 eV (77%) in HSE06-D3(BJ), 0.21 eV (62%) in rev-vdW-DF2, 0.19 eV (57%) in RPBE. An apparent activation energy of sticking is only a rough measure of the saddle's energy from the gas. RPBE has no dispersion term, so can put a state that dispersion binds, as it does a large adsorbed molecule, far too high. The methods' agreement is therefore also counted without it."}], "members": [{"member": "H", "r²SCAN+rVV10": -1.1, "HSE06-D3(BJ)": -1.06, "rev-vdW-DF2": -0.76, "RPBE": -0.45, "ωB97M-V on a cluster": -0.93}, {"member": "none", "note": "Its own record lists a doubt.", "r²SCAN+rVV10": -0.98, "HSE06-D3(BJ)": -0.91, "rev-vdW-DF2": -0.71, "RPBE": -0.4}], "agreement": {"margin": 0.03, "all methods but RPBE and ωB97M-V on a cluster": {"on_each_member's_sign": {"agree": 2, "disagree": 0}, "on_each_pair's_order": {"agree": 1, "disagree": 0}}, "all methods": {"on_each_member's_sign": {"agree": 2, "disagree": 0}, "on_each_pair's_order": {"agree": 1, "disagree": 0}}, "HSE06-D3(BJ) against r²SCAN+rVV10": {"on_each_member's_sign": {"agree": 2, "disagree": 0}, "on_each_pair's_order": {"agree": 1, "disagree": 0}, "mean_difference": 0.055, "mean_absolute_difference_as_percent_of_the_mean_size": 5.3, "mean_absolute_difference_in_changes_between_members_as_percent_of_their_mean_size": 25.0}, "rev-vdW-DF2 against r²SCAN+rVV10": {"on_each_member's_sign": {"agree": 2, "disagree": 0}, "on_each_pair's_order": {"agree": 1, "disagree": 0}, "mean_difference": 0.305, "mean_absolute_difference_as_percent_of_the_mean_size": 29.3, "mean_absolute_difference_in_changes_between_members_as_percent_of_their_mean_size": 58.3}, "RPBE against r²SCAN+rVV10": {"on_each_member's_sign": {"agree": 2, "disagree": 0}, "on_each_pair's_order": {"agree": 1, "disagree": 0}, "mean_difference": 0.615, "mean_absolute_difference_as_percent_of_the_mean_size": 59.1, "mean_absolute_difference_in_changes_between_members_as_percent_of_their_mean_size": 58.3}}}, {"quantity": "the adsorption energy, in eV", "methods_and_checks": [{"for": ["H"], "about": "Plane-wave PAW DFT on slabs in the DFT code, with no zero-point terms. A learned potential proposed the structures, r²SCAN+rVV10 converged them, and any other method is a single point on those. This sort of step missed our check against measurements. Against 3 measured activation energies of hydrides' and HCl's sticking on Si(001) and Ge(001), with zero-point terms added and the lowest of our mechanisms for each, r²SCAN+rVV10 was off by 0.33 eV on average (98% of their mean size), and too low in each. On the same structures the error was 0.26 eV (77%) in HSE06-D3(BJ), 0.21 eV (62%) in rev-vdW-DF2, 0.19 eV (57%) in RPBE. An apparent activation energy of sticking is only a rough measure of the saddle's energy from the gas. RPBE has no dispersion term, so can put a state that dispersion binds, as it does a large adsorbed molecule, far too high. The methods' agreement is therefore also counted without it. A value “on a cluster” is a hybrid's on the slab, corrected to the named method on a cluster that is cut from it, and so isn't independent of that hybrid's."}, {"for": ["none"], "about": "Plane-wave PAW DFT on slabs in the DFT code, with no zero-point terms. A learned potential proposed the structures, r²SCAN+rVV10 converged them, and any other method is a single point on those. This sort of step missed our check against measurements. Against 3 measured activation energies of hydrides' and HCl's sticking on Si(001) and Ge(001), with zero-point terms added and the lowest of our mechanisms for each, r²SCAN+rVV10 was off by 0.33 eV on average (98% of their mean size), and too low in each. On the same structures the error was 0.26 eV (77%) in HSE06-D3(BJ), 0.21 eV (62%) in rev-vdW-DF2, 0.19 eV (57%) in RPBE. An apparent activation energy of sticking is only a rough measure of the saddle's energy from the gas. RPBE has no dispersion term, so can put a state that dispersion binds, as it does a large adsorbed molecule, far too high. The methods' agreement is therefore also counted without it."}], "members": [{"member": "H", "r²SCAN+rVV10": -1.31, "HSE06-D3(BJ)": -1.26, "rev-vdW-DF2": -1.06, "RPBE": -0.77, "ωB97M-V on a cluster": -1.08}, {"member": "none", "note": "Its own record lists a doubt.", "r²SCAN+rVV10": -1.48, "HSE06-D3(BJ)": -1.45, "rev-vdW-DF2": -1.18, "RPBE": -0.86}], "agreement": {"margin": 0.03, "all methods but RPBE and ωB97M-V on a cluster": {"on_each_member's_sign": {"agree": 2, "disagree": 0}, "on_each_pair's_order": {"agree": 1, "disagree": 0}}, "all methods": {"on_each_member's_sign": {"agree": 2, "disagree": 0}, "on_each_pair's_order": {"agree": 1, "disagree": 0}}, "HSE06-D3(BJ) against r²SCAN+rVV10": {"on_each_member's_sign": {"agree": 2, "disagree": 0}, "on_each_pair's_order": {"agree": 1, "disagree": 0}, "mean_difference": 0.04, "mean_absolute_difference_as_percent_of_the_mean_size": 2.9, "mean_absolute_difference_in_changes_between_members_as_percent_of_their_mean_size": 11.8}, "rev-vdW-DF2 against r²SCAN+rVV10": {"on_each_member's_sign": {"agree": 2, "disagree": 0}, "on_each_pair's_order": {"agree": 1, "disagree": 0}, "mean_difference": 0.275, "mean_absolute_difference_as_percent_of_the_mean_size": 19.7, "mean_absolute_difference_in_changes_between_members_as_percent_of_their_mean_size": 29.4}, "RPBE against r²SCAN+rVV10": {"on_each_member's_sign": {"agree": 2, "disagree": 0}, "on_each_pair's_order": {"agree": 1, "disagree": 0}, "mean_difference": 0.58, "mean_absolute_difference_as_percent_of_the_mean_size": 41.6, "mean_absolute_difference_in_changes_between_members_as_percent_of_their_mean_size": 47.1}}}, {"quantity": "the reaction energy, in eV", "methods_and_checks": [{"for": ["H"], "about": "Plane-wave PAW DFT on slabs in the DFT code, with no zero-point terms. A learned potential proposed the structures, r²SCAN+rVV10 converged them, and any other method is a single point on those. This sort of step missed our check against measurements. Against 3 measured activation energies of hydrides' and HCl's sticking on Si(001) and Ge(001), with zero-point terms added and the lowest of our mechanisms for each, r²SCAN+rVV10 was off by 0.33 eV on average (98% of their mean size), and too low in each. On the same structures the error was 0.26 eV (77%) in HSE06-D3(BJ), 0.21 eV (62%) in rev-vdW-DF2, 0.19 eV (57%) in RPBE. An apparent activation energy of sticking is only a rough measure of the saddle's energy from the gas. RPBE has no dispersion term, so can put a state that dispersion binds, as it does a large adsorbed molecule, far too high. The methods' agreement is therefore also counted without it. A value “on a cluster” is a hybrid's on the slab, corrected to the named method on a cluster that is cut from it, and so isn't independent of that hybrid's."}, {"for": ["none"], "about": "Plane-wave PAW DFT on slabs in the DFT code, with no zero-point terms. A learned potential proposed the structures, r²SCAN+rVV10 converged them, and any other method is a single point on those. This sort of step missed our check against measurements. Against 3 measured activation energies of hydrides' and HCl's sticking on Si(001) and Ge(001), with zero-point terms added and the lowest of our mechanisms for each, r²SCAN+rVV10 was off by 0.33 eV on average (98% of their mean size), and too low in each. On the same structures the error was 0.26 eV (77%) in HSE06-D3(BJ), 0.21 eV (62%) in rev-vdW-DF2, 0.19 eV (57%) in RPBE. An apparent activation energy of sticking is only a rough measure of the saddle's energy from the gas. RPBE has no dispersion term, so can put a state that dispersion binds, as it does a large adsorbed molecule, far too high. The methods' agreement is therefore also counted without it."}], "members": [{"member": "H", "r²SCAN+rVV10": -1.46, "HSE06-D3(BJ)": -1.45, "rev-vdW-DF2": -1.12, "RPBE": -0.81, "ωB97M-V on a cluster": -1.32}, {"member": "none", "note": "Its own record lists a doubt.", "r²SCAN+rVV10": -1.21, "HSE06-D3(BJ)": -1.17, "rev-vdW-DF2": -0.93, "RPBE": -0.58}], "agreement": {"margin": 0.03, "all methods but RPBE and ωB97M-V on a cluster": {"on_each_member's_sign": {"agree": 2, "disagree": 0}, "on_each_pair's_order": {"agree": 1, "disagree": 0}}, "all methods": {"on_each_member's_sign": {"agree": 2, "disagree": 0}, "on_each_pair's_order": {"agree": 1, "disagree": 0}}, "HSE06-D3(BJ) against r²SCAN+rVV10": {"on_each_member's_sign": {"agree": 2, "disagree": 0}, "on_each_pair's_order": {"agree": 1, "disagree": 0}, "mean_difference": 0.025, "mean_absolute_difference_as_percent_of_the_mean_size": 1.9, "mean_absolute_difference_in_changes_between_members_as_percent_of_their_mean_size": 12.0}, "rev-vdW-DF2 against r²SCAN+rVV10": {"on_each_member's_sign": {"agree": 2, "disagree": 0}, "on_each_pair's_order": {"agree": 1, "disagree": 0}, "mean_difference": 0.31, "mean_absolute_difference_as_percent_of_the_mean_size": 23.2, "mean_absolute_difference_in_changes_between_members_as_percent_of_their_mean_size": 24.0}, "RPBE against r²SCAN+rVV10": {"on_each_member's_sign": {"agree": 2, "disagree": 0}, "on_each_pair's_order": {"agree": 1, "disagree": 0}, "mean_difference": 0.64, "mean_absolute_difference_as_percent_of_the_mean_size": 47.9, "mean_absolute_difference_in_changes_between_members_as_percent_of_their_mean_size": 8.0}}}]}